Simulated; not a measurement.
{"formula": "ScZrB4", "space_group": "Immm", "property": "orbital make-up of the electronic states", "method": {"name": "r²SCAN, with Löwdin's projections of the states", "program": "our DFT code", "known_error": "In our tests on 61 crystals, our DFT code and VASP agreed within 0.05 eV on a centre and 1 point on a share nine times in ten, but another choice of orbitals often changes a share by 10 to 60% of itself, and typically moves a centre by 0.1 eV, or by 0.3 for an early metal's d and 0.7 for a metal's p."}, "notes": ["Our DFT code projects the states on free atoms' orbitals, made orthogonal by Löwdin's method, and our own script averages over energy, so counts and shares are approximate.", "A shell's centre is the mean energy of the middle 80% of its filled states, over all its element's atoms, and its marks are the means around their 10% and 90% points. Its count includes its share of the bonds, so a formally empty shell has one too.", "Energies are from the Fermi level, and states are counted down to −17 eV. A shell may have gaps between its marks, so its centre is a mean and needn't be a level. Weight in a distant band can pull a mark far out, and the centre too.", "Densities of states are of both spins, and are converged to about 5%, except beside narrow peaks and in dips. Those at the Fermi level are averaged over about 0.1 eV, so beside a steep edge they take in its tail.", "The rest of the states lies in shells that aren't named, such as most elements' outer s, or in no orbital, as between the atoms. Most metals' empty p shells aren't projected on, so their neighbours' counts and shares take in part of that weight.", "The d shell of Sc is wide enough to take in part of the neighbours' states, so its weight in the filled states and at the Fermi level can be too high."], "structure": {"cell": {"a": 3.153, "b": 5.466, "c": 7.078}, "sites": [["Sc", "2a", 0, 0, 0], ["Zr", "2c", 0.5, 0.5, 0], ["B", "8l", 0, 0.3334, 0.2509]], "relaxed_in": "r²SCAN", "starting_structure": "a calculated one from the Open Quantum Materials Database"}, "values": {"filled_shells": {"Sc 3d": {"electrons_per_atom": 1.8, "centre_eV": -2.53, "lower_mark_eV": -8.0, "upper_mark_eV": -0.4}, "Zr 4d": {"electrons_per_atom": 2.9, "centre_eV": -2.93, "lower_mark_eV": -8.3, "upper_mark_eV": -0.5}, "B 2p": {"electrons_per_atom": 2.5, "centre_eV": -3.8, "lower_mark_eV": -8.3, "upper_mark_eV": -1.4}}, "states_at_the_fermi_level_per_eV_per_atom": 0.19, "mean_states_per_eV_per_atom_in_ranges_from_the_fermi_level": {"−1.5 to 0 eV": 0.29, "−0.3 to 0 eV": 0.23, "0 to 0.3 eV": 0.17, "0 to 1.5 eV": 0.12}, "shares_at_the_fermi_level_percent": {"Zr 4d": 38, "Sc 3d": 32, "B 2p": 26, "the rest": 4}, "states_at_the_fermi_level_per_eV_per_atom_of_its_element": {"Sc 3d": 0.37, "Zr 4d": 0.44, "B 2p": 0.075}}, "ground_state": {"method": "r²SCAN", "program": "our DFT code", "energy_above_hull_meV_per_atom": 2, "magnetic_order": "none"}, "notes_on_the_results": {"notes": ["Within 1.5 eV of the Fermi level the density of states, per eV and atom and averaged over about 0.1 eV, is highest (0.37) at −1.30 eV. Within 1.5 eV of the Fermi level it is lowest (0.063) at +1.10 eV."]}, "run_times": {"this_property": ["Our DFT code, r²SCAN single point with density of states (6 atoms, 13×13×13 k-mesh, 24×24×24 k-mesh for the density of states): 19 s on 16 vCPUs (AMD EPYC)."]}}